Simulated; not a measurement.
{"formula": "Sr2Ir4Sn3Ge", "space_group": "P-4m2", "property": "Mössbauer parameters", "of": {"nucleus": "119Sn"}, "method": {"name": "r²SCAN", "program": "dft", "known_error": "In our tests its isomer shifts missed 27 measured ones by 0.12 mm/s on average, and its splittings were typically a quarter off, and too large for tin(II)."}, "notes": ["The parameters are for atoms at rest. Velocities are for the γ ray of 23.87 keV. The splitting has the sign of eQVzz, for the excited level's tabulated quadrupole moment Q of −132 mb (Stone, IAEA, INDC(NDS)-0833, 2021). A site's number counts its element's sites in the structure's order.", "The isomer shift is against CaSnO₃ or SnO₂, from the density at the nucleus by a straight line that is fitted to the measured shifts of 27 sites. How well it ranks similar crystals hasn't been tested.", "Spin–orbit coupling is left out, which can move the gradients at and beside Ir and Sn. In our tests it moved some heavy elements' by next to nothing, and Bi's in Bi₂Se₃ by over half."], "structure": {"cell": {"a": 4.462, "c": 10.794}, "sites": [["Sr", "2g", 0, 0.5, 0.2502], ["Ir", "1a", 0, 0, 0], ["Ir", "1b", 0.5, 0.5, 0], ["Ir", "2g", 0, 0.5, 0.6223], ["Sn", "1c", 0.5, 0.5, 0.5], ["Sn", "2g", 0, 0.5, 0.8692], ["Ge", "1d", 0, 0, 0.5]], "relaxed_in": "r²SCAN", "starting_structure": "a calculated one from the Alexandria database"}, "values": {"sites": {"Sn1": {"isomer_shift_mm_per_s": 1.65, "quadrupole_splitting_mm_per_s": 0.61, "Vzz_1e21_V_per_m2": -7.38, "asymmetry": 0, "Vzz_axis": "along c"}, "Sn2": {"isomer_shift_mm_per_s": 1.54, "quadrupole_splitting_mm_per_s": 0.52, "Vzz_1e21_V_per_m2": -6.22, "asymmetry": 0.02, "Vzz_axis": "along c (towards a neighbouring Ir)"}}, "mean_isomer_shift_mm_per_s": 1.58}, "ground_state": {"method": "r²SCAN", "program": "dft", "energy_above_hull_meV_per_atom": 54, "magnetic_order": "none"}, "notes_on_the_results": {"notes": ["By Löwdin's projections, Sn1's valence shell holds 1.31 s and 2.57 p electrons, of which the p orbital along the axis of Vzz holds 0.96 electrons, and the two across it 0.80 each on average; Sn2's valence shell holds 1.31 s and 2.80 p electrons, of which the p orbital along the axis of Vzz holds 0.96 electrons, and the two across it 0.92 each on average. These counts move charge from anions to cations, so they compare only between sites with like neighbours, and to about 0.03 electron. In our tests an imbalance of under 0.2 electron followed the gradient poorly. In a few test crystals an s electron was worth about +3.6 mm/s of shift, and a p electron −0.4."]}, "run_times": {"this_property": ["r²SCAN single point with electric field gradients (10 atoms, 1,960 k-points): 33 s on 16 vCPUs (AMD EPYC).", "r²SCAN single point with electric field gradients (10 atoms, 800 k-points): 40 s on 4 vCPUs (AMD EPYC).", "r²SCAN single point (10 atoms, 384 k-points): 39 s on 4 vCPUs (AMD EPYC).", "Together these used 14 vCPU-minutes."]}}